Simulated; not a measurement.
{"formula": "ZrIr6Zn5", "space_group": "Cmmm", "property": "Bader charges", "method": {"name": "r²SCAN, with Bader's analysis of the density", "program": "our DFT code", "known_error": "In our tests on over 100 crystals, our DFT code's and VASP's mean charges of an element differed by 0.01 e in the median, and by about 0.3 e at most, in perchlorates, where our DFT code's match a calculation with all the electrons."}, "notes": ["Sites are numbered by element in the order of the structure's list, and are given only where an element's atoms differ by 0.05 e or more.", "A Bader charge is not an oxidation state: in a salt it's usually smaller, and in an alloy it also counts how the atoms share the space.", "Our own script averages the atoms' charges, and gives any maximum of the density on a bond between two like atoms of a non-metal or metalloid to those atoms.", "Electrons between the atoms, as in an electride, count as an atom's unless the density has a maximum there.", "The values leave out spin–orbit coupling."], "structure": {"cell": {"a": 4.318, "b": 12.888, "c": 6.128}, "sites": [["Zr", "2a", 0, 0, 0], ["Ir", "4l", 0, 0.5, 0.2633], ["Ir", "8n", 0, 0.1721, 0.2556], ["Zn", "2d", 0, 0, 0.5], ["Zn", "4i", 0, 0.3352, 0], ["Zn", "4j", 0, 0.3354, 0.5]], "relaxed_in": "r²SCAN", "starting_structure": "a calculated one from the Alexandria database"}, "values": {"mean_charges_e": {"Zr": 1.82, "Ir": -0.78, "Zn": 0.58}, "charges_of_unlike_sites_e": {"Ir1": -0.89, "Ir2": -0.73}, "mean_basin_volumes_Å3": {"Zr": 11.0, "Ir": 18.3, "Zn": 9.9}}, "ground_state": {"method": "r²SCAN", "program": "our DFT code", "energy_above_hull_meV_per_atom": 71, "magnetic_order": "none"}, "run_times": {"this_property": ["Our DFT code, r²SCAN single point with Bader charges (12 atoms, 540 k-points): 21 s on 16 vCPUs (Intel Xeon)."]}}